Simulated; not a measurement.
{"formula": "Cu15Au4Ge", "space_group": "P4/mmm", "property": "electric field gradients and quadrupole couplings", "method": {"name": "r²SCAN", "program": "dft", "known_error": "In our tests on 74 crystals, 83 quadrupole couplings of various elements lay typically 10% from the measured ones, and within 25% four times in five, though small ones can be far off."}, "notes": ["Spin–orbit coupling is left out, which can move the gradients at and beside Au. In our tests it moved some heavy elements' by next to nothing, and Bi's in Bi₂Se₃ by over half."], "caution": "Some of these results are doubtful; see the notes after them.", "values": {"sites": null}, "structure": {"cell": {"a": 3.725, "c": 18.594}, "sites": [["Cu", "1a", 0, 0, 0], ["Cu", "2e", 0, 0.5, 0.5], ["Cu", "2g", 0, 0, 0.1956], ["Cu", "2g", 0, 0, 0.3989], ["Cu", "4i", 0, 0.5, 0.0953], ["Cu", "4i", 0, 0.5, 0.2983], ["Au", "2h", 0.5, 0.5, 0.1984], ["Au", "2h", 0.5, 0.5, 0.3993], ["Ge", "1c", 0.5, 0.5, 0]], "relaxed_in": "r²SCAN", "starting_structure": "a calculated one from the Alexandria database"}, "ground_state": {"method": "r²SCAN", "program": "dft", "energy_above_hull_meV_per_atom": 10, "magnetic_order": "none"}, "notes_on_the_results": {"notes": ["The gradients are for atoms at rest. Vzz is the tensor's principal value of largest size, in 10²¹ V/m², and η its asymmetry. C_Q is the size of eQVzz/h, for ¹⁹⁷Au, which has spin 3/2 and Q = +547 mb (Stone, IAEA, INDC(NDS)-0833, 2021). A site's number counts its element's sites in the structure's order. None is given as a value, since a gradient at Au didn't settle.", "At Au1, Vzz = +1.47 along c and η = 0, so ¹⁹⁷Au has C_Q = 19.4 MHz and its NQR line at 9.72 MHz. A coarser mesh of k-points changes it by 5%.", "The gradient at Au2 didn't settle, since its Vzz of about +0.21 changes by 0.09 on a coarser mesh of k-points.", "By Löwdin's projections, Au1's d orbitals hold 9.74 electrons, and dxy + dx²−y² − (dxz + dyz)/2 − dz² is 0.00, with z along the axis of Vzz. These counts move charge from anions to cations, so they compare only between sites with like neighbours, and to about 0.03 electron. A positive imbalance makes Vzz more positive, but uneven p orbitals, which aren't counted, often outweigh it.", "Vzz at other sites: Cu1 −2.80, Cu2 +1.73, Cu3 +1.64, Cu4 +1.70, Cu5 −1.27, Cu6 +1.67, Ge +0.65.", "At another element's site that isn't called unsure, a coarser mesh of k-points may change the gradient by up to a quarter, or by 0.04 × 10²¹ V/m² where it is small."]}, "run_times": {"this_property": ["r²SCAN single point with electric field gradients, 2 runs (20 atoms, 800 eV cutoff): 2.0 min (507 k-points) and 2.2 min (864 k-points) on 16 vCPUs (Intel Xeon).", "r²SCAN single point (20 atoms, 900 k-points): 77 s on 16 vCPUs (Intel Xeon).", "Together these used 89 vCPU-minutes."]}}